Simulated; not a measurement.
{"formula": "BaSrZnO3", "space_group": "Cmcm", "property": "elastic stiffness", "method": {"name": "r²SCAN, from the stresses under strains of about 1% with the atoms relaxed, at 0 K", "program": "dft", "known_error": "In our tests of r²SCAN on semiconductors and insulators without moments, the bulk modulus was typically 6% from the measured one (167 crystals), and the shear modulus 4%, mostly too high (57)."}, "notes": ["The constants are the independent ones, in Voigt's notation, with x along a and y in the plane of a and b.", "The remaining notes are on the crystal's structure and ground state.", "The gap in r²SCAN is typically 20 to 30% too narrow, by our tests."], "values": {"bulk_modulus_GPa": null, "shear_modulus_GPa": null, "young_modulus_GPa": null, "poisson_ratio": null, "elastically_stable": false, "elastic_constants_GPa": {"C11": 168, "C12": 50.5, "C13": 35.5, "C22": 110, "C23": 18.7, "C33": 56.3, "C44": -5.6, "C55": 47.0, "C66": 29.6}, "density_g_per_cm3": 5.26}, "structure": {"cell": {"a": 3.561, "b": 11.847, "c": 10.128}, "sites": [["Ba", "4c", 0, 0.242, 0.25], ["Sr", "4a", 0, 0, 0], ["Zn", "4c", 0, 0.517, 0.25], ["O", "4c", 0, 0.9285, 0.25], ["O", "8f", 0, 0.3805, 0.6009]], "relaxed_in": "r²SCAN", "starting_structure": "a calculated one from the Alexandria database"}, "ground_state": {"method": "r²SCAN", "program": "dft", "energy_above_hull_meV_per_atom": 88, "magnetic_order": "none"}, "notes_on_the_results": {"notes": ["The crystal is mechanically unstable, and has no moduli: the strain ε₄ lowers its energy."]}, "run_times": {"this_property": ["r²SCAN relaxation in a fixed cell for the elastic constants, 7 runs (12 atoms, 96 k-points): from 8 s (2 steps) to 27 s (6 steps) on 16 vCPUs (Intel Xeon), summing to 2.2 min."]}}